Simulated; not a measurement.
{"formula": "Ca2InNbO6", "space_group": "P2_1/c", "property": "relaxed structure and ground state", "method": {"name": "r²SCAN+D3", "program": "dft", "in_general": "The crystal is relaxed with density functional theory in a plane-wave PAW code, using r²SCAN+D3, with spin. That is r²SCAN, a meta-GGA functional, with the D3(BJ) correction for dispersion forces. DFT starts from a learned potential's guess (PET-MAD or PET-OMat) where that lies near the starting structure, and from the starting structure too where the guess goes far. A few collinear magnetic orders are tried wherever a moment survives, and the relaxation keeps the starting symmetry unless such an order lowers it. All this is at 0 K, for perfectly ordered crystals, without zero-point energy, spin–orbit coupling or a Hubbard U. D3 adds an attraction between pairs of atoms, whose strength goes by their elements and their numbers of neighbours. It is used with Becke–Johnson damping and without its three-body term. D4 has one, but its pair terms differ too, since they depend on charges and have other fitted numbers. In the binding between layers, chains or molecules, that difference outweighed the triples in about half of 38 crystals that we compared. For some elements the pairs' strength can change abruptly with the number of neighbours, which put steps of up to 75 meV per atom in the energies of their measured crystals as we scaled the cells. Such steps turned up with Cr, Mn, Fe, Co, Ni, Ge, Mo, Tc, Ru, Pd, In, Sn, W, Re, Tl and Pb, though seldom with some of them."}, "notes": ["The dispersion term of r²SCAN+D3 can change abruptly with an atom's number of neighbours. As we scaled measured crystals' cells, this put steps of up to 5 meV per atom in the energies of some with In. We didn't check this crystal or its elements' references for such a step. One could make its cell and energy wrong."], "structure": {"cell": {"a": 5.493, "b": 5.708, "c": 9.627, "beta": 124.97}, "sites": [["Ca", "4e", 0.2623, -0.056, 0.7475], ["In", "2a", 0, 0, 0], ["Nb", "2d", 0.5, 0, 0.5], ["O", "4e", 0.1539, -0.0408, 0.2607], ["O", "4e", 0.2592, 0.1894, 0.5519], ["O", "4e", 0.3748, 0.7116, 0.5599]], "relaxed_in": "r²SCAN+D3", "starting_structure": "a measured one from the Crystallography Open Database", "before_relaxation": {"space_group": "P2_1/c", "cell": {"a": 5.528, "b": 5.711, "c": 9.666, "beta": 124.89}, "sites": [["Ca", "4e", 0.25, 0, 0.75], ["In", "2a", 0, 0, 0], ["Nb", "2d", 0.5, 0, 0.5], ["O", "4e", 0.1573, 0, 0.2613], ["O", "4e", 0.2613, 0.1867, 0.552], ["O", "4e", 0.3653, 0.7093, 0.552]]}}, "values": {"volume_Å3_per_atom": 12.37, "density_g_per_cm3": 5.15, "formation_energy_eV_per_atom": -2.947, "band_gap_eV": 4.08, "least_direct_gap_eV": 4.27, "magnetic_order": "none"}, "measured": ["The calculation began from the structure of COD 1533610 (Journal of Solid State Chemistry 177 979 2004)."], "notes_on_the_results": {"notes": ["Relaxed Ca₂InNbO₆: space group P2_1/c, 20 atoms in the primitive cell, 12.37 Å³ per atom, 5.15 g/cm³", "Neighbours: Ca has 8 O at 2.31 to 2.84 Å [1 more O at 3.30 Å]. In has 6 O (4 at 2.15 and 2 at 2.16 Å) [InO₆ octahedron, angles 87 to 93°]. Nb has 6 O (2 at 1.98 and 4 at 1.99 Å) [NbO₆ octahedron]. O1 has 1 Nb at 1.99 Å, 1 In at 2.15 Å and 2 Ca at 2.31 and 2.40 Å. O2 has 1 Nb at 1.98 Å, 1 In at 2.15 Å and 3 Ca (1 at 2.34, 1 at 2.63 and 1 at 2.76 Å). O3 has 1 Nb at 1.99 Å, 1 In at 2.16 Å and 3 Ca (1 at 2.35, 1 at 2.58 and 1 at 2.84 Å). The shortest Ca–In distance is 3.20 Å, Ca–Nb 3.22 Å, Ca–Ca 3.85 Å and In–Nb 3.94 Å.", "DFT ends in this structure both from the starting structure and from a learned potential's guess.", "Formation energy: −2.947 eV per atom, from fcc Ca (space group Fm-3m), fcc In (space group Fm-3m, not its usual form), bcc Nb (space group Im-3m) and O₂ molecules.", "Magnetism: no moments survive from a start with parallel spins.", "Band gap (r²SCAN+D3): 4.08 eV, indirect, from a point near k = (0.26, 0.32, −0.15) to Γ. The least direct gap is 4.27 eV, at a point near k = (0.06, 0, 0.01). Here k is in the reciprocal axes of the conventional cell."]}, "run_times": {"this_calculation": ["The learned potential PET-MAD, first guess at the structure, which DFT may not use (20 atoms): 15 s on 4 vCPUs (AMD EPYC).", "r²SCAN+D3 single point, 2 runs (20 atoms, 36 k-points, spin-polarised): 64 to 66 s each on 4 vCPUs (Intel Xeon).", "r²SCAN+D3 single point (20 atoms, 150 k-points): 11 s on 16 vCPUs (Intel Xeon).", "r²SCAN+D3 relaxation (20 atoms, 36 k-points, 5 steps): 13 s on 16 vCPUs (AMD EPYC).", "r²SCAN+D3 relaxation (20 atoms, 24 k-points, 7 steps): 63 s on 4 vCPUs (Intel Xeon).", "r²SCAN+D3 single point with band energies, 2 runs (20 atoms, 36 k-points): 8 s (bands at 92 k-points) and 14 s (bands at 37 k-points) on 16 vCPUs (AMD EPYC).", "r²SCAN+D3 single point with band energies (20 atoms, 36 k-points, bands at 27 k-points): 28 s on 4 vCPUs (Intel Xeon).", "s-dftd3, D3 dispersion energies at several volumes (20 atoms): 1 s on 4 vCPUs (AMD EPYC).", "Together these used 28 vCPU-minutes."]}}